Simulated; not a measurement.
{"formula": "BaSc2Te4", "space_group": "Pnma", "property": "orbital make-up of the electronic states", "method": {"name": "r²SCAN+rVV10, with Löwdin's projections of the states", "program": "our DFT code", "known_error": "In our tests on 61 crystals, our DFT code and VASP agreed within 0.05 eV on a centre and 1 point on a share nine times in ten, but another choice of orbitals often changes a share by 10 to 60% of itself, and typically moves a centre by 0.1 eV, or by 0.3 for an early metal's d and 0.7 for a metal's p."}, "notes": ["Our DFT code projects the states on free atoms' orbitals, made orthogonal by Löwdin's method, and our own script averages over energy, so counts and shares are approximate.", "A shell's centre is the mean energy of the middle 80% of its filled states, over all its element's atoms, and its marks are the means around their 10% and 90% points. Its count includes its share of the bonds, so a formally empty shell has one too.", "Energies are from the valence-band top, and states are counted down to −17 eV. A shell may have gaps between its marks, so its centre is a mean and needn't be a level. Weight in a distant band can pull a mark far out, and the centre too.", "The shares of the highest filled and the lowest empty state are means over any states that are degenerate with them. Those within 0.3 eV can differ, since a flatter band nearby can outweigh that state.", "The rest of the states lies in shells that aren't named, such as most elements' outer s, or in no orbital, as between the atoms. Most metals' empty p shells aren't projected on, so their neighbours' counts and shares take in part of that weight.", "The empty d shell of Ba is projected on for the shares, and not for the counts.", "The d shells of Ba and Sc are wide enough to take in part of the neighbours' states, so their weight in the filled states can be too high.", "These states are calculated without spin–orbit coupling, which would split Ba 5p and Te 5p.", "The remaining notes are on the crystal's structure and ground state.", "Without spin–orbit coupling, a narrow gap in r²SCAN+rVV10 of a compound of Sb, Te, Hg or Tl can be too wide as well as too narrow.", "With spin–orbit coupling a gap in r²SCAN+rVV10 is usually too narrow, so it needn't be nearer the real one than the gap without."], "caution": "The crystal's structure or ground state is in some doubt; see the notes after the results.", "structure": {"cell": {"a": 13.349, "b": 4.284, "c": 15.595}, "sites": [["Ba", "4c", 0.2374, 0.25, 0.1718], ["Sc", "4c", 0.0561, 0.25, 0.3904], ["Sc", "4c", 0.0804, 0.25, 0.9035], ["Te", "4c", 0.0882, 0.25, 0.5738], ["Te", "4c", 0.297, 0.25, 0.8502], ["Te", "4c", 0.3781, 0.25, 0.5264], ["Te", "4c", 0.4716, 0.25, 0.2845]], "relaxed_in": "r²SCAN+rVV10", "starting_structure": "a calculated one from the Materials Project"}, "values": {"filled_shells": {"Ba 5p": {"electrons_per_atom": 6.0, "centre_eV": -13.45, "lower_mark_eV": -13.6, "upper_mark_eV": -12.7}, "Sc 3d": {"electrons_per_atom": 1.6, "centre_eV": null, "lower_mark_eV": null, "upper_mark_eV": -1.1}, "Te 5s": {"electrons_per_atom": 1.8, "centre_eV": -10.67, "lower_mark_eV": -11.3, "upper_mark_eV": -10.1}, "Te 5p": {"electrons_per_atom": 4.9, "centre_eV": -2.3, "lower_mark_eV": -3.8, "upper_mark_eV": -1.0}}, "shares_within_0.3_eV_of_the_valence_band_top_percent": {"Te 5p": 90, "Sc 3d": 6, "Ba 5d": 1, "the rest": 2}, "shares_within_0.3_eV_of_the_conduction_band_bottom_percent": {"Sc 3d": 67, "Ba 5d": 21, "Te 5p": 4, "the rest": 8}, "shares_of_the_highest_filled_state_percent": {"Te 5p": 92, "Sc 3d": 5, "Ba 5d": 1, "the rest": 2}, "shares_of_the_lowest_empty_state_percent": {"Sc 3d": 65, "Ba 5d": 24, "Te 5p": 1, "the rest": 10}}, "ground_state": {"method": "r²SCAN+rVV10", "program": "our DFT code", "energy_above_hull_meV_per_atom": 0, "magnetic_order": "none"}, "notes_on_the_results": {"notes": ["Part of Sc 3d lies far down, among the s bands, which pull its lower mark down to −6.8 eV, and can pull its centre too, which comes out at −2.30 eV, so neither is given as a value.", "The highest energy at which Ba 5p holds most of the states is −13.20 eV, and the next band begins 1.40 eV above that.", "The remaining notes are on the crystal's structure and ground state.", "The ground state's band edges weren't searched for again with spin–orbit coupling, so its gap with that may be too wide."]}, "run_times": {"this_property": ["Our DFT code, r²SCAN+rVV10 single point with density of states, 2 runs (28 atoms, 63 k-points, 260-point k-mesh for the density of states): 2.8 min each on 16 vCPUs (AMD EPYC).", "Of these, the runs added for the analysis of the shells (methods run: r²SCAN+rVV10) used 44 vCPU-minutes.", "Of these, the runs added for the analysis of the band edges (methods run: r²SCAN+rVV10) used 44 vCPU-minutes.", "A calculation may also rest on runs that weren't added for it."]}}